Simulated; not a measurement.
{"material": "Mo(110) on B-ended ScB₂(11−21) (aluminium diboride structure)", "family": "metal films on borides", "design": {"metal": "Mo(110)", "substrate": "ScB2(11-21):B"}, "interface": "Mo(110) on B-ended ScB₂(11−21) (aluminium diboride structure)", "metal_structure": "bcc", "model": "A clean film on a clean face, at 0 K. It is strained to a common cell with at least six of its atoms to a layer, and never to a smaller one or a multiple of that, even where the two lattices match, so it usually meets the face at many different sites. The work of adhesion is the work to part them, or twice the metal's surface energy if that is less. The contact angle follows from it by the Young–Dupré equation.", "method": "r²SCAN+rVV10 with PAW at 450 eV, in the DFT code. The learned potential PET-MAD searched for the face's reconstruction and the film's placing, and DFT relaxed the lowest that it found, with the ceramic's lower half held and the film's outer layers rigid. There is no dipole correction. Each material's crystal and surface energy, and an insulator's band edges, were calculated once beforehand, and aren't among this design's timed runs.", "check_against_measurements": {"summary": "The work of adhesion was compared with published wetting, mostly read at second hand (Samsonov 1973, Passerone 2006 and 2007, and others). Nearly all is of liquid drops, whose works were divided by 0.78, the median ratio of the liquids' measured tensions to the calculated surface energies. On 18 pairs, changes were 1.21 J/m² off, against 1.36 for predicting none. All 18 were calculated to wet fully, though 13 were measured at over 90°, perhaps on oxidised faces. Each value is then twice the metal's surface energy, whatever the substrate. With one disputed pair, Cu on TiB₂, the method is no better than predicting no change. The height is unchecked. Those pairs are all on TiB₂, ZrB₂ and HfB₂, so the other borides are unchecked, as are films of Sb, Bi and compounds.", "properties": {"work of adhesion": {"bar": "missed, with an error in a change of 1.21 J/m² where at most 0.45 was allowed, and 55% of signs right where 80% were needed", "least_change_taken_as_resolved": "1.3 J/m²"}}}, "warnings": ["This face's ending names its highest atoms, or an ionic crystal's highest cation, which needn't make up its whole outer plane."], "work_of_adhesion_J_per_m2": 5.13, "work_to_part_J_per_m2": 5.13, "work_to_part_before_sides_relax_J_per_m2": 7.22, "work_to_part_by_PET_MAD_J_per_m2": 4.76, "given_back_as_sides_relax_J_per_m2": {"film": 1.16, "ceramic": 0.92}, "contact_angle_degrees": 58, "metal_surface_energy_J_per_m2": 3.37, "ceramic_surface_energy_mean_of_both_faces_J_per_m2": 3.21, "first_layer_above_highest_ceramic_atom_angstrom": 1.48, "first_layer_to_nearest_ceramic_atom": {"Mo–B": {"least_angstrom": 2.16, "mean_angstrom": 2.27, "film_atoms": 6, "film_atoms_near_the_least": 6, "near_means_within_angstrom": 0.35}, "Mo–Sc": {"least_angstrom": 2.72, "mean_angstrom": 2.95, "film_atoms": 6, "film_atoms_near_the_least": 4, "near_means_within_angstrom": 0.35}}, "in_the_top_angstrom_of_a_cell_of_the_bare_face": "2 B and 1 Sc", "area_angstrom2": 41.9, "film_principal_strains": [0.0006, -0.0013], "angle_as_laid_between_film_shortest_in_plane_bond_and_face_shortest_repeat_degrees": 15.8, "k_mesh": [5, 3, 1], "crystals": ["ScB₂ is indexed in P6/mmm, with a = 3.139 Å, c = 3.518 Å, as DFT relaxed it. It started from the Crystallography Open Database's entry 1510831, which PET-MAD relaxed first."], "structure_relaxed_by_PET_MAD": {"cell_angstrom": [[3.136, 4.443, 0.0], [-6.294, 4.443, 0.0], [0.0, 0.0, 27.18]], "elements": ["B", "B", "B", "B", "Sc", "Sc", "B", "B", "B", "B", "Sc", "Sc", "B", "B", "B", "B", "Sc", "Sc", "B", "B", "B", "B", "Sc", "Sc", "B", "B", "B", "B", "Sc", "Sc", "B", "B", "B", "B", "Sc", "Sc", "Mo", "Mo", "Mo", "Mo", "Mo", "Mo", "Mo", "Mo", "Mo", "Mo", "Mo", "Mo", "Mo", "Mo", "Mo", "Mo", "Mo", "Mo", "Mo", "Mo", "Mo", "Mo", "Mo", "Mo"], "positions_angstrom": [[-2.93, 4.176, 13.237], [1.921, 4.103, 13.295], [0.02, 6.688, 13.315], [-0.243, 1.187, 13.402], [-2.104, 8.093, 12.591], [-0.538, 3.733, 12.614], [-0.772, 6.168, 11.83], [0.763, 1.65, 11.938], [-2.9, 3.189, 11.808], [1.807, 3.089, 11.92], [1.554, 5.548, 11.275], [-3.146, 5.562, 11.261], [-1.818, 3.514, 10.464], [-3.417, 7.938, 10.48], [-0.768, 5.006, 10.517], [-5.512, 4.986, 10.499], [-4.208, 2.972, 9.742], [0.517, 2.955, 9.779], [0.244, 5.374, 9.064], [-4.471, 5.374, 9.064], [-1.846, 2.412, 9.064], [-3.426, 6.855, 9.064], [-0.516, 0.364, 8.363], [-2.096, 4.807, 8.363], [-2.374, 7.225, 7.606], [-0.794, 2.782, 7.606], [-4.467, 4.26, 7.607], [0.248, 4.26, 7.607], [-3.152, 2.225, 6.86], [1.563, 2.225, 6.86], [1.367, 4.654, 6.289], [-3.348, 4.654, 6.289], [-0.79, 1.596, 6.289], [-2.37, 6.038, 6.289], [-5.724, 4.04, 5.5], [-1.009, 4.04, 5.5], [-0.855, 2.684, 15.144], [0.759, 4.978, 14.958], [-1.86, 5.692, 14.667], [-4.422, 6.356, 14.074], [-3.52, 3.476, 15.151], [-2.954, 8.688, 15.146], [-0.355, 1.27, 17.241], [1.228, 3.45, 17.194], [-1.398, 4.261, 17.203], [-4.014, 5.014, 17.227], [0.138, 6.425, 17.27], [-2.479, 7.154, 17.224], [-0.882, 2.74, 19.457], [0.686, 4.961, 19.457], [-1.935, 5.701, 19.457], [-4.556, 6.442, 19.457], [-3.503, 3.48, 19.457], [-2.988, 8.663, 19.457], [-0.356, 1.259, 21.68], [1.212, 3.48, 21.68], [-1.409, 4.221, 21.68], [-4.029, 4.961, 21.68], [0.159, 6.442, 21.68], [-2.462, 7.182, 21.68]]}, "structure_relaxed_by_DFT": {"cell_angstrom": [[3.136, 4.443, 0.0], [-6.294, 4.443, 0.0], [0.0, 0.0, 27.18]], "elements": ["B", "B", "B", "B", "Sc", "Sc", "B", "B", "B", "B", "Sc", "Sc", "B", "B", "B", "B", "Sc", "Sc", "B", "B", "B", "B", "Sc", "Sc", "B", "B", "B", "B", "Sc", "Sc", "B", "B", "B", "B", "Sc", "Sc", "Mo", "Mo", "Mo", "Mo", "Mo", "Mo", "Mo", "Mo", "Mo", "Mo", "Mo", "Mo", "Mo", "Mo", "Mo", "Mo", "Mo", "Mo", "Mo", "Mo", "Mo", "Mo", "Mo", "Mo"], "positions_angstrom": [[-2.82, 4.025, 13.275], [1.881, 4.166, 13.262], [-0.064, 6.702, 13.339], [-0.265, 1.241, 13.337], [-2.125, 8.128, 12.607], [-0.504, 3.745, 12.554], [-0.814, 6.168, 11.836], [0.76, 1.674, 11.931], [-2.913, 3.174, 11.799], [1.802, 3.116, 11.911], [1.54, 5.57, 11.24], [-3.152, 5.554, 11.294], [-1.825, 3.512, 10.459], [-3.42, 7.943, 10.482], [-0.79, 5.004, 10.498], [-5.512, 4.997, 10.492], [-4.209, 2.972, 9.746], [0.517, 2.957, 9.765], [0.244, 5.374, 9.064], [-4.471, 5.374, 9.064], [-1.846, 2.412, 9.064], [-3.426, 6.855, 9.064], [-0.516, 0.364, 8.363], [-2.096, 4.807, 8.363], [-2.374, 7.225, 7.606], [-0.794, 2.782, 7.606], [-4.467, 4.26, 7.607], [0.248, 4.26, 7.607], [-3.152, 2.225, 6.86], [1.563, 2.225, 6.86], [1.367, 4.654, 6.289], [-3.348, 4.654, 6.289], [-0.79, 1.596, 6.289], [-2.37, 6.038, 6.289], [-5.724, 4.04, 5.5], [-1.009, 4.04, 5.5], [-1.089, 2.746, 15.014], [0.574, 5.005, 14.922], [-2.016, 5.699, 14.532], [-4.574, 6.511, 14.168], [-3.742, 3.514, 15.162], [-3.114, 8.77, 15.129], [-0.533, 1.328, 17.184], [1.029, 3.505, 17.136], [-1.578, 4.3, 17.141], [-4.183, 5.068, 17.179], [-0.049, 6.467, 17.21], [-2.665, 7.199, 17.177], [-1.063, 2.793, 19.393], [0.505, 5.014, 19.393], [-2.116, 5.754, 19.393], [-4.737, 6.495, 19.393], [-3.684, 3.533, 19.393], [-3.169, 8.716, 19.393], [-0.537, 1.312, 21.616], [1.031, 3.533, 21.616], [-1.59, 4.274, 21.616], [-4.21, 5.014, 21.616], [-0.022, 6.495, 21.616], [-2.642, 7.235, 21.616]]}, "notes_on_the_results": {"warnings": ["The ceramic's top, from which the height is taken, is at its highest B, and 0.24 Å above the bare face's. Of the atoms in its outer 1 Å, 4 of 4 B have risen by 0.17 to 0.24 Å and 2 of 2 Sc have sunk by 0.17 to 0.22 Å.", "Relaxed from where they part, the two sides would give 5.34 J/m². The work to part is less, since a side lies lower when it's relaxed as it was first made."]}, "run_times": ["search of a film's placings with PET-MAD (60 atoms): 56 s on 16 vCPUs (AMD EPYC).", "r²SCAN+rVV10 relaxation of a slab, 5 runs (24 to 60 atoms): 37 to 242 s each on 16 vCPUs (AMD EPYC, Intel Xeon)."]}